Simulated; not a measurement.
{"formula": "Na2Ca3CeSe6", "space_group": "C2/m", "property": "band gap", "method": {"name": "HSE06, without phonons or spin–orbit coupling, but for the values that name the coupling", "program": "dft", "known_error": "In our three tests on gaps that end in an empty f level, HSE06 without spin–orbit coupling lay 0 to 1.1 eV above the measured optical gap."}, "notes": ["The change that spin–orbit coupling makes to the gap is from HSE06 made self-consistent with it.", "Coordinates of k are in the reciprocal axes of the conventional cell.", "The remaining notes are on the crystal's structure and ground state.", "r²SCAN leaves the 4f electron of trivalent Ce at the Fermi level, which can make an insulator a metal. A partly filled 4f shell has several states in r²SCAN, and a calculation can end in one that is up to 0.1 eV per atom above the lowest."], "caution": "The crystal's structure or ground state is in some doubt; see the notes after the results.", "structure": {"cell": {"a": 7.241, "b": 12.525, "c": 7.197, "beta": 109.54}, "sites": [["Na", "4g", 0, 0.166, 0], ["Ca", "2c", 0, 0, 0.5], ["Ca", "4h", 0, 0.3302, 0.5], ["Ce", "2b", 0, 0.5, 0], ["Se", "4i", 0.2636, 0, 0.2473], ["Se", "8j", 0.244, 0.3395, 0.2505]], "relaxed_in": "r²SCAN+rVV10", "starting_structure": "a calculated one from the Alexandria database"}, "values": {"band_gap_eV": 1.92, "gap_type": "indirect", "valence_top_at": "Γ", "conduction_bottom_at": "zone-boundary point k = (0, 0, 0.5)", "least_direct_gap_eV": 2.03, "least_direct_gap_at": "zone-boundary point k = (0, 0, 0.5)", "band_gap_with_spin_orbit_eV": 1.7, "least_direct_gap_with_spin_orbit_eV": 1.8}, "ground_state": {"method": "r²SCAN+rVV10", "program": "dft", "energy_above_hull_meV_per_atom": 11, "band_gap_eV": 1.04, "magnetic_order": "none"}, "notes_on_the_results": {"notes": ["The remaining notes are on the crystal's structure and ground state.", "Its Ce comes out tetravalent, with no moment, which is doubtful in a compound without N, O, F or Cl: in our tests Ce was trivalent in all 30 such compounds that had a gap and a measured structure, though most of their formulas ask for that. So the real crystal, if it exists, may have moments on Ce, and then a narrower gap or none, whatever the method's usual error."]}, "run_times": {"this_property": ["HSE06 single point with band energies, 2 runs (12 atoms, bands at 5 k-points): 43 s (18 k-points) and 3.7 min (60 k-points) on 16 vCPUs (AMD EPYC).", "r²SCAN+SOC single point with band energies (12 atoms, 3×3×3 k-mesh, with a search for the band edges over many further k-points): 13 s on 16 vCPUs (AMD EPYC).", "HSE06+SOC single point (12 atoms, 18 k-points): 11 min on 16 vCPUs (Intel Xeon).", "r²SCAN single point, 2 runs (12 atoms): 15 s (36 k-points) and 22 s (150 k-points) on 4 vCPUs.", "r²SCAN single point with band energies (12 atoms, 36 k-points, bands at 84 k-points): 12 s on 16 vCPUs (AMD EPYC).", "r²SCAN single point with band energies (12 atoms, 36 k-points, bands at 16 k-points): 14 s on 4 vCPUs (AMD EPYC).", "Together these used 4.2 vCPU-hours."]}}